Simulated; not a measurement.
{"formula": "Lu6Co30P19", "space_group": "P-6", "property": "magnetic ground state among collinear orders", "method": {"name": "r²SCAN", "program": "dft", "known_error": "On metals of V to Ni other than oxides and halides in our tests, it told rightly whether a magnet has a net moment or is an antiferromagnet in 82 of 96, made strong magnets' net moments 14% too large on average, and gave moments to 13 of 22 that have no magnetic order. Its competing phases and elements may have used any of our builds. Put on one zero, their energies agreed within 0.13 meV per atom in nine of ten, but about one magnetic run in fifty ended in another state."}, "notes": ["The moments are spins alone, and a site's is that within a sphere whose radius is about 0.4 of its atom's shortest bond.", "A label such as Co1 counts that element's sites, in the structure's order.", "The polarisation is averaged over about 0.1 eV.", "Moments that are too large can reverse the polarisation's sign, as they do in iron.", "r²SCAN puts the magnetic metals Cr, Fe and Co too low in energy beside many of their compounds, so one that has been made can seem unstable, most of all where that element is among its competing phases.", "In our tests r²SCAN made most magnetic metals' net moments too large, a few by over half. A weak moment can be several times too large, and even a large one may not be real."], "caution": "Some of these results are doubtful; see the notes after them.", "values": {"magnetic_order": "ferrimagnetic", "kind_of_order_is_decided_in_this_method": false, "net_moment_μB_per_formula_unit": 8.78, "magnetisation_T": 0.16, "site_moments_μB": {"Co1": [0.45, 0.37], "Co2": 0.49, "Co3": [0.69, 0.6, -0.49], "Co4": [0.51, 0.31, -0.47], "Co5": [0.52, 0.34, -0.63], "Co6": [0.51, 0.33, -0.61], "Co7": [1.21, 1.17], "Co8": [0.53, 0.39, -0.34], "Co9": 0.26, "Co10": [0.67, -0.52], "P1": -0.04}, "spin_polarisation_at_fermi_level_percent": 25, "list_of_orders": [{"order": "spins opposed in 2/3 of the Co10–Co10 pairs at 2.55 Å, 2/3 of the Co4–Co9 pairs at 2.56 Å and none of the Co2–Co8 pairs at 2.59 Å", "energy_meV_per_magnetic_atom": -1.1}, {"order": "the ground state's order (spins opposed in 2/3 of the Co10–Co10 pairs at 2.55 Å, 1/3 of the Co4–Co9 pairs at 2.56 Å and 1/3 of the Co2–Co8 pairs at 2.59 Å)", "energy_meV_per_magnetic_atom": -0.6}, {"order": "parallel spins", "energy_meV_per_magnetic_atom": 0}]}, "structure": {"cell": {"a": 14.483, "c": 3.544}, "sites": [["Lu", "3j", 0.0961, 0.3924, 0], ["Lu", "3k", 0.3913, 0.2956, 0.5], ["Co", "3j", 0.0274, 0.1569, 0], ["Co", "3j", 0.046, 0.7749, 0], ["Co", "3j", 0.2252, 0.6526, 0], ["Co", "3j", 0.4176, 0.152, 0], ["Co", "3j", 0.5368, 0.463, 0], ["Co", "3k", 0.0745, 0.5374, 0.5], ["Co", "3k", 0.1354, 0.1119, 0.5], ["Co", "3k", 0.1515, 0.7352, 0.5], ["Co", "3k", 0.2741, 0.0502, 0.5], ["Co", "3k", 0.5734, 0.2248, 0.5], ["P", "1a", 0, 0, 0], ["P", "3j", 0.0612, 0.6297, 0], ["P", "3j", 0.2586, 0.1378, 0], ["P", "3j", 0.5469, 0.3175, 0], ["P", "3k", 0.1203, 0.2575, 0.5], ["P", "3k", 0.2298, 0.5469, 0.5], ["P", "3k", 0.4325, 0.0613, 0.5]], "relaxed_in": "r²SCAN", "starting_structure": "a calculated one from the Materials Project"}, "ground_state": {"method": "r²SCAN", "program": "dft", "energy_above_hull_meV_per_atom": 6}, "notes_on_the_results": {"notes": ["By their coarse meshes of k-points, the list's energies can be several meV off.", "The magnetic order is undecided, since the lowest states are too close to rank with confidence. One of them has opposed spins and no net moment, and the values are for another. Spins are opposed in 2/3 of the Co10–Co10 pairs at 2.55 Å and in none of the Co3–Co3 pairs at 2.56 Å.", "No state is clearly lower than this one, of those found from 90 collinear starts. The list's distances and energies, per magnetic atom, are from rougher runs with fewer k-points, on the structure relaxed from parallel spins. With the two compared states relaxed and with the full k-points, this state lies 1.3 meV per magnetic atom below parallel spins. The list leaves out further states, from +3.1 up. The atoms that count as magnetic here are half of the Co.", "In its magnetic order, a distortion shifts atoms by up to 0.01 Å, which is averaged out in the structure that is given."]}}